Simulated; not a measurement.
{"formula": "ZrO2", "space_group": "P4_2/nmc", "property": "a dopant's or impurity's charge states, levels and formation energy", "of": {"defect": "Sb on Zr's site"}, "series": ["Guests on Zr's site in ZrO2 (P4_2/nmc)", "Sb on Zr's site in different crystals"], "results": {"r²SCAN": {"method": {"name": "r²SCAN supercell at one k-point, searched from several starting structures in PBEsol, corrected for its size, and set against HSE06's band edges, with the energies of the states that are stable or nearly so from a larger supercell of 144 atoms", "program": "VASP 6.6.1 for the supercells and the alignment of the band edges, and our DFT code for the host's permittivities, gap in HSE06 and competing phases, with our own scripts for the search, the relaxations and the size correction", "known_error": "As it's run here, 16 levels of single donors were 0.12 eV from measured ones on average, or 39% of their mean depth. It gave no value for 4 more, which may be the harder ones. The tests of the method as it's run here weren't blind: the calculation, and our rules for which values count, were refined after results on those cases had been seen, though nothing was fitted to them. With earlier builds and no larger supercell, a blind test missed our pass mark on 20 donors, whose depths were 0.15 eV from measured ones on average (75% of the mean depth). Formation energies were checked only for 8 interstitial 3d metals in Si, and were 0.43 eV (16%) from measured ones on average, and mostly too low.", "formation_energies": "They are VASP's, all raised by 0.06 eV, which is our DFT code's difference from it on single points at a charge of +1, each with its own elements. That is because VASP's PAW files here are lighter."}, "values": {"host_band_gap_in_HSE06_eV": 5.71, "stable_charges": [1, -1], "transition_levels": [{"charges": "+1/-1", "above_valence_band_eV": 3.58, "below_conduction_band_eV": 2.13}], "formation_energy_with_fermi_level_at_valence_band_top_eV": {"+1": -2.5, "0": 1.51, "-1": 4.67}, "formation_energy_with_fermi_level_in_mid_gap_eV": 0.35, "growth_for_these_energies": {"favours_the_defect": "most", "chemical_potentials_from_elements_at_0_K_eV": {"Sb": -0.57, "Zr": -7.24}, "in_equilibrium_with": ["solid SbO₂ from the Materials Project"]}, "capture_of_a_carrier": {"charge_before": -1, "captures": "hole", "zero_phonon_line_eV": 3.16, "relaxation_energy_eV": 1.09, "mean_phonon_energy_meV": 56, "huang_rhys_factor": 19.6, "classical_barrier_to_nonradiative_capture_eV": 0.98, "emission_peak_if_radiative_eV": 2.07, "emission_width_at_300_K_eV": 0.65}}, "bader_charges": {"method": "Bader's partition of r²SCAN's density in our DFT code, on VASP's structures and spins, in units of e. They are usually much smaller than formal charges.", "by_the_cell's_charge": {"+1": {"guest": 3.06, "atom_that_it_replaces": 2.7, "nearest_neighbours": [{"element": "O", "count": 6, "mean_charge": -1.33, "in_the_perfect_crystal": -1.35}]}, "−1": {"guest": 2.1, "atom_that_it_replaces": 2.7, "nearest_neighbours": [{"element": "O", "count": 8, "mean_charge": -1.35, "in_the_perfect_crystal": -1.35}]}}}, "second_code": {"method": "Our DFT code repeated the stable states in r²SCAN as single points on VASP's structures and spins, with its own PAW files and its own energies of the elements. It then searched each for a lower electronic state, with the spin free and the atoms held. The structures, the band edges, any change in a larger supercell and any hydrogen-like estimate are taken from the first calculation, so those aren't checked.", "levels_above_valence_band": {"(+1/−1)": {"VASP_eV": 3.58, "dft_eV": 3.61, "difference_as_percent_of_the_gap": 0.4}}, "formation_energy_from_the_elements_in_mid_gap": {"VASP_eV": 6.96, "dft_eV": 7.02, "difference_as_percent": 0.8}, "search_by_charge": {"+1": "It found no state more than 0.05 eV lower.", "−1": "It found no state more than 0.05 eV lower."}}, "g0w0": {"method": "Our DFT code ran G₀W₀ from r²SCAN, without spin–orbit coupling, on the host's own cell, with a k-mesh of 4×4×3, and on the defect's closed shells, with the supercell's 60 sites and one k-point. A closed shell's quasiparticle gives the level with the atoms held, and our own code corrects that for the cell's size, taking its charge as a point. VASP's energy of the relaxation that follows is added where an electron leaves, and subtracted where one arrives. A level that takes several electrons at once is the mean of its steps. These levels weren't converged in the cell's size or checked against measurements, and a d or f level can depend strongly on the functional from which G₀W₀ starts.", "host's_gap_eV": 6.01, "levels": {"(+1/−1)": {"r²SCAN's_level_as_percent_of_HSE06's_gap": 63, "G₀W₀'s_level_above_its_valence_band_eV": 3.63, "as_percent_of_its_gap": 60, "steps": [{"from_charge": 1, "to_charge": 0, "G₀W₀'s_level_with_the_atoms_held_eV": 5.54, "r²SCAN's_relaxation_energy_eV": 1.29, "change_in_a_larger_supercell_eV": -0.03}, {"from_charge": -1, "to_charge": 0, "G₀W₀'s_level_with_the_atoms_held_eV": 1.96, "r²SCAN's_relaxation_energy_eV": 1.09}]}}}}, "HSE06": {"method": {"name": "HSE06 supercell at one k-point, with the atoms relaxed from where r²SCAN left them after a search in PBEsol, and corrected for its size, with r²SCAN's changes of energy in a larger supercell of 144 atoms", "program": "Our DFT code, after the semilocal runs in VASP 6.6.1, with our own scripts for the search, the relaxations and the size correction", "known_error": "As it's run here, 19 levels of single donors were 0.10 eV from measured ones on average, or 32% of their mean depth. It gave no value for 1 more, which may be the harder ones. The tests of the method as it's run here weren't blind: the calculation, and our rules for which values count, were refined after results on those cases had been seen, though nothing was fitted to them. With an earlier build of VASP, no larger supercell and the atoms held, a blind test missed our pass mark on 20 donors, whose depths were 0.13 eV from measured ones on average (59% of the mean depth)."}, "values": {"host_band_gap_eV": 5.71, "stable_charges": [1, -1], "transition_levels": [{"charges": "+1/-1", "above_valence_band_eV": 3.59, "below_conduction_band_eV": 2.12}]}}, "DD-RSH-CAM": {"method": {"name": "DD-RSH-CAM supercell at one k-point, with the atoms relaxed from where r²SCAN left them after a search in PBEsol, and corrected for its size, with r²SCAN's changes of energy in a larger supercell of 144 atoms", "program": "Our DFT code, after the semilocal runs in VASP 6.6.1, with our own scripts for the search, the relaxations and the size correction", "known_error": "As it's run here, 20 levels of single donors were 0.15 eV from measured ones on average, or 50% of their mean depth, and mostly too deep. The tests of the method as it's run here weren't blind: the calculation, and our rules for which values count, were refined after results on those cases had been seen, though nothing was fitted to them. With an earlier build of VASP, no larger supercell and the atoms held, a blind test missed our pass mark on 17 donors, whose depths were 0.19 eV from measured ones on average (79% of the mean depth)."}, "values": {"host_band_gap_eV": 6.64, "stable_charges": [1, -1], "transition_levels": [{"charges": "+1/-1", "above_valence_band_eV": 4.27, "below_conduction_band_eV": 2.37}]}}}, "agreement": "The functionals r²SCAN, HSE06 and DD-RSH-CAM agree that this defect can turn positive (a donor level) or negative (an acceptor level), and that it is stable at a charge of +1 and −1. A level counts here however deep it is, and needn't dope the crystal. The one level that can be compared is (+1/−1): r²SCAN, HSE06 and DD-RSH-CAM put it 63%, 63% and 64% of the way up their gaps, and differ by 1% of the gap. These results aren't independent: the hybrids start from r²SCAN's structures and spins, or from each other's, and try no other charge, and r²SCAN takes HSE06's band edges.", "formation_energy_from_the_elements_in_mid_gap": {"about": "The guest comes from its element at 0 K, and any atom that it replaces returns to its own, so no compound limits their chemical potentials. The Fermi level is in the middle of HSE06's gap, and each method has its own lowest charge there. The elements have r²SCAN's structures and magnetic orders in each method, but for weak moments and moves worth under 0.05 eV, and any change that r²SCAN found in a larger supercell is added in each. Unless it's noted otherwise, the r²SCAN and rev-vdW-DF2 values are VASP's, shifted by our DFT code's difference from it on single points in r²SCAN. The HSE06 value comes from the same code and supercells as its levels, with no dispersion forces. The rev-vdW-DF2 value comes from single points in VASP on r²SCAN's structures and spins, at each charge within 0.5 eV of the lowest in r²SCAN. HSE06's and rev-vdW-DF2's formation energies haven't been checked against measurements. HSE06's value rests on elemental Zr, and a hybrid is poorly suited to a metal with partly filled d bands.", "r²SCAN": {"program": "VASP, shifted towards our DFT code", "charge": 1, "energy_eV": 7.02}, "HSE06": {"program": "our DFT code", "charge": 1, "energy_eV": 7.01, "by_charge_with_fermi_level_at_valence_band_top_eV": {"+1": 4.16, "−1": 11.33}}, "rev-vdW-DF2": {"program": "VASP, shifted towards our DFT code", "charge": 1, "energy_eV": 6.98}, "agreement": {"on_the_sign": "they agree", "spread_eV": 0.04, "spread_as_percent_of_the_mean_size": 1}}, "explaining_quantities": {"about": "These are for the first supercell, and the charges that came out stable, except those whose energy is only an estimate. Each functional relaxes from the last one's structure, and stops once it's predicted to gain under 8 meV more (16 in r²SCAN, after its first step), so distances may be a few hundredths of an Å off its own minimum, or still the last one's. One k-point can split bonds that should be equal, by as much as 6% for a soft centre in a narrow gap, and so a splitting of that size doesn't show a real distortion. A guest's move off its site may be false too. Orbitals are Kohn–Sham ones at the supercell's one k-point, which misses the band edges, and count from that functional's own valence-band top with no correction for the cell's charge, so they aren't transition levels. The nearest atoms needn't all be bonded.", "host_band_edges_on_r²SCAN's_structure_with_the_mean_potentials_aligned": {"r²SCAN": {"valence_band_top_eV": 0.0, "conduction_band_bottom_eV": 4.59}, "HSE06": {"valence_band_top_eV": -0.72, "conduction_band_bottom_eV": 4.99}}, "host_static_permittivity_in_r²SCAN_principal_values": [18.0, 76.2, 76.2], "r²SCAN": {"moments_and_shares": "within VASP's atomic spheres", "nearest_atoms_of_the_replaced_atom_Å": {"O": [2.08, 2.08, 2.08, 2.08, 2.39, 2.39, 2.39, 2.39]}, "by_charge": {"+1": {"nearest_atoms_Å": {"O": [1.94, 1.93, 1.98, 1.98, 2.14, 2.15, 2.82, 2.82]}, "guest_off_its_site_Å": 0.25, "largest_move_of_a_host_atom_Å": 0.28, "the_cell's_moment_μB": 0, "highest_filled_orbital": {"eV": -0.05, "percent_on_the_guest": 0}, "lowest_empty_orbital": {"eV": 4.23, "percent_on_the_guest": 26}}, "-1": {"no_atom_moved_in_this_functional": true, "nearest_atoms_Å": {"O": [2.21, 2.23, 2.23, 2.27, 2.41, 2.47, 2.47, 2.48]}, "guest_off_its_site_Å": 0.03, "largest_move_of_a_host_atom_Å": 0.17, "the_cell's_moment_μB": 0, "highest_filled_orbital": {"eV": 1.78, "percent_on_the_guest": 29}, "lowest_empty_orbital": {"eV": 4.76, "percent_on_the_guest": 0}}}}, "HSE06": {"moments_and_shares": "Hirshfeld's and Voronoi's, in our DFT code", "nearest_atoms_of_the_replaced_atom_Å": {"O": [2.07, 2.07, 2.07, 2.07, 2.4, 2.4, 2.4, 2.4]}, "by_charge": {"+1": {"nearest_atoms_Å": {"O": [1.93, 1.93, 1.97, 1.97, 2.16, 2.16, 2.84, 2.84]}, "guest_off_its_site_Å": 0.24, "largest_move_of_a_host_atom_Å": 0.3, "the_cell's_moment_μB": 0, "highest_filled_orbital": {"eV": -0.07, "percent_on_the_guest": 0}, "lowest_empty_orbital": {"eV": 5.43, "percent_on_the_guest": 22}}, "-1": {"nearest_atoms_Å": {"O": [2.21, 2.23, 2.23, 2.28, 2.42, 2.48, 2.48, 2.49]}, "guest_off_its_site_Å": 0.03, "largest_move_of_a_host_atom_Å": 0.19, "the_cell's_moment_μB": 0, "highest_filled_orbital": {"eV": 1.99, "percent_on_the_guest": 25}, "lowest_empty_orbital": {"eV": 5.9, "percent_on_the_guest": 0}}}}, "DD-RSH-CAM": {"moments_and_shares": "Hirshfeld's and Voronoi's, in our DFT code", "nearest_atoms_of_the_replaced_atom_Å": {"O": [2.06, 2.06, 2.06, 2.06, 2.41, 2.41, 2.41, 2.41]}, "by_charge": {"+1": {"nearest_atoms_Å": {"O": [1.92, 1.92, 1.96, 1.96, 2.12, 2.12, 2.92, 2.92]}, "guest_off_its_site_Å": 0.29, "largest_move_of_a_host_atom_Å": 0.34, "the_cell's_moment_μB": 0, "highest_filled_orbital": {"eV": -0.08, "percent_on_the_guest": 0}, "lowest_empty_orbital": {"eV": 6.52, "percent_on_the_guest": 19}}, "-1": {"nearest_atoms_Å": {"O": [2.21, 2.23, 2.23, 2.28, 2.43, 2.49, 2.49, 2.5]}, "guest_off_its_site_Å": 0.03, "largest_move_of_a_host_atom_Å": 0.19, "the_cell's_moment_μB": 0, "highest_filled_orbital": {"eV": 2.2, "percent_on_the_guest": 27}, "lowest_empty_orbital": {"eV": 6.83, "percent_on_the_guest": 0}}}}}, "structure": {"host": {"relaxed_in": "r²SCAN", "relaxed_by": "our DFT code", "origin_choice": 2, "cell": {"a": 3.601, "c": 5.227}, "sites": [["Zr", "2a", 0.75, 0.25, 0.75], ["O", "4d", 0.25, 0.25, 0.0532]], "starting_structure": "a calculated one from the Materials Project"}, "defect_in_r²SCAN": {"supercell_vectors_Å": [[3.601, 7.202, -5.227], [3.601, 7.202, 5.227], [7.202, -3.601, -5.227]], "the_16_nearest_atoms_from_the_guest_by_charge_Å": {"+1": [["O", 0.0, 1.8, 0.7], ["O", -0.01, -1.8, 0.7], ["O", -1.56, 0.0, -1.21], ["O", 1.57, 0.0, -1.21], ["O", 1.65, 0.0, 1.37], ["O", -1.66, 0.0, 1.36], ["O", 0.01, 2.06, -1.92], ["O", -0.01, -2.06, -1.92], ["Zr", -1.8, -1.85, 2.38], ["Zr", 1.8, 1.85, 2.38], ["Zr", -1.85, 1.83, 2.4], ["Zr", 1.85, -1.83, 2.4], ["Zr", -3.6, -0.02, -0.26], ["Zr", 3.6, 0.02, -0.26], ["Zr", 0.01, -3.65, -0.32], ["Zr", 0.0, 3.65, -0.32]], "-1": [["O", 0.0, -1.88, 1.16], ["O", 1.91, 0.02, -1.14], ["O", -1.92, 0.02, -1.13], ["O", 0.0, 1.94, 1.17], ["O", -0.01, -1.83, -1.57], ["O", 1.88, 0.02, 1.6], ["O", 0.0, 1.9, -1.57], ["O", -1.89, 0.03, 1.6], ["Zr", -0.01, -3.58, -0.01], ["Zr", 3.6, 0.01, 0.04], ["Zr", -3.6, 0.03, 0.04], ["Zr", 0.0, 3.61, -0.01], ["Zr", 1.81, -1.76, -2.61], ["Zr", -1.83, -1.78, -2.6], ["Zr", -1.81, 1.79, -2.61], ["Zr", -1.79, -1.78, 2.64]]}}}, "notes": {"on all the methods": ["Charges from +1 to −1 were calculated, in a supercell of 60 atoms whose images lie 9.6 Å apart. There, at one mean-value k-point, away from Γ, VASP relaxed 27 defect structures with PBEsol, and then, with r²SCAN, the best at each charge that the defect held. A relaxation stops, often at its first step in the second functional, once it is predicted to gain under 4 meV more in the first or 8 meV in the second (16 after its first step), and that gain is counted. One that runs out of steps may have up to 50 meV left. The size correction (after Kumagai and Oba) uses a static permittivity of 18 to 76 by axis. Of the structures in PBEsol, 12 began from random distortions, at charges of +1, 0 and −1. Where PBEsol left other forms near the best there, the lowest few were relaxed in r²SCAN too. Last, three in PBEsol began from the best structure of a nearby charge. That stage found no clearly lower state that is counted.", "Only the nearest neighbours are listed, so longer bonds may be left out.", "Every value leaves out spin–orbit coupling, which in r²SCAN hardly changes the host's gap.", "The host was relaxed with its symmetry kept. On a coarser k-mesh that both codes took, VASP's gap with the supercell's PAW files differs from our DFT code's in HSE06 by +0.002 eV (+0.0%), and in DD-RSH-CAM by +0.007 eV (+0.1%).", "DD-RSH-CAM's share of exact exchange comes from the electronic permittivity in r²SCAN, and wasn't made self-consistent. Fitted to the screening in the random-phase approximation on r²SCAN's bands, its inverse range is 1.49 Å⁻¹.", "The search can still miss a lower structure. In 91 settled defects of a random sample, twelve further random starting structures at each charge that they held lowered the least energy at some Fermi level by over 0.1 eV in 11, in r²SCAN's first supercell. The median of those falls was 0.4 eV (17% of the gap), and the largest 1.9 eV. Counting unstable charges too, 27 of 424 states fell by over 0.1 eV. This record's values include no such further random structures.", "To scale any error here, 0.1 eV is 1.8% of this crystal's gap in HSE06. The tests and other runs of ours that the methods' notes cite mostly used earlier builds of the programs."], "on r²SCAN": ["Aligned by the mean electrostatic potential, HSE06's valence-band top lies 0.72 eV below r²SCAN's, and its conduction-band bottom 0.40 eV above r²SCAN's, whose gap is 4.59 eV with the supercell's settings. Unless it is said below, a deep level stays put while those edges move, so its depth changes by that edge's shift.", "With r²SCAN, VASP also relaxed the states that are stable or nearly so in a larger supercell, of 144 atoms whose images lie 12.7 Å apart, and corrected them likewise. That changed their energies by +0.03 eV at +1, 0.00 eV at 0 and 0.00 eV at −1. The results include those changes, while the structures and the relaxation that follows a capture are the first cell's. Any other charge takes the change of the nearest one that was repeated. Counting from the valence-band top, the first cell alone gave (+1/−1) at 3.60 eV.", "The level (+1/−1) takes more than one electron at once (negative U), and there the charge 0 lies 0.43 eV higher.", "At a charge of +1, it has 6 O at 1.93 to 2.15 Å, where Zr had 8 O at 2.07 to 2.40 Å (of which 2 O are now 2.82 Å away). At a charge of −1, it has 8 O at 2.21 to 2.48 Å, where Zr had 8 O at 2.07 to 2.40 Å.", "At a charge of −1 the defect can capture a hole from the valence-band top, which frees 3.16 eV. The atoms then move, by 2.1 amu^½ Å in mass-weighted distance, and give 1.09 eV to phonons, so the emission peaks at 2.07 eV. Of that relaxation, 0.36 eV is the correction for the cell's size, mostly for the ions' polarisation beyond it. The motion and its forces are only those within the cell. By the forces that set off that motion, the phonons' mean energy is 56 meV, and so the Huang–Rhys factor is 20. That makes the band 0.58 eV wide at half its height in the cold, and 0.65 eV at 300 K. The two states' parabolas cross 0.98 eV up, which is the classical barrier to capture without light. Any error in HSE06's gap passes into these energies. This capture is at the level (0/−1), 3.16 eV above the valence-band top and 2.55 eV below the conduction-band bottom. That isn't among the levels above, since the state at a charge of 0 misses being stable by 0.43 eV where it comes nearest. In that state, with one unpaired electron and 79% of the atoms' spin on one Sb and four O, it has 8 O at 2.09 to 2.48 Å, where Zr had 8 O at 2.07 to 2.40 Å. Stiff modes rule the phonons' mean energy, so the Huang–Rhys factor is a lower bound. The hole is taken from its band's edge, though by this method it first traps itself in this crystal, by 0.48 eV, which would lower the zero-phonon line by as much. In our tests of an earlier version of this method in GaN, emission peaks were 0.15 to 0.9 eV too low, or 4 to 26% of its gap.", "O₂ is taken as no richer than at 1000 K and 1 bar, and all else is at 0 K. With the Fermi level less than 2.50 eV above the valence-band top, or less than 1.04 eV below the conduction-band bottom, its energy is below zero, so it would form until it had pushed the Fermi level back.", "HSE06 often makes so wide a gap too narrow, by a few tenths of an eV or, in the widest, by over 2 eV, so levels may lie further from one edge or both than is given, and one just inside the true gap may be missed. The edges' error also passes into the formation energies of charged states, and of those with a shallow or localised carrier.", "The chemical potentials rest on energies at 0 K in r²SCAN, by our DFT code, of the elements, the host and any competing phases, each relaxed within its symmetry and searched for lower magnetic states in small cells. Those phases were picked from lists of known and predicted crystals by earlier calculations and learned potentials' estimates, so one may have been missed. Unmeasured cells that seem to be only the host with a little of the guest weren't counted.", "The formation energy depends only on the difference between the two chemical potentials, and other pairs may give the same."], "on HSE06": ["Our DFT code then relaxed the perfect cell and three of the defect's structures in HSE06, on the same lattice. The perfect cell's atoms moved by up to 0.02 Å, which gained 0.02 eV, and the defect's structures were given the same moves beforehand. The valence-band top and the gap of 5.71 eV are HSE06's by our DFT code for the crystal's own cell, whose atoms were relaxed likewise, but on a k-mesh and with its symmetry kept. That hardly changed the gap.", "At each structure's end our DFT code searched for a lower electronic state, with the net spin free. The atoms were held in that search, so it can miss a state that is lower only once they have moved. For the states that count it found none more than 0.03 eV lower.", "With r²SCAN, VASP also relaxed the states that are stable or nearly so in a larger supercell, of 144 atoms whose images lie 12.7 Å apart, and corrected them likewise. That changed their energies by +0.03 eV at +1, 0.00 eV at 0 and 0.00 eV at −1. HSE06 wasn't run in that cell, and its energies at those charges are given the same changes. Any other charge takes the change of the nearest one that was repeated.", "As the Fermi level rises through the gap, the defect's charge goes from +1 to −1. (+1/−1) lies 3.59 eV above the valence-band top and 2.12 eV below the conduction-band bottom. It takes more than one electron at once (negative U), and there the charge 0 lies 0.55 eV higher.", "Counting from the valence-band top, the study from r²SCAN's energies, in the same gap, has (+1/−1) at 3.58 eV.", "At a charge of +1, it has 6 O at 1.93 to 2.16 Å, where Zr had 8 O at 2.07 to 2.41 Å (of which 2 O are now 2.84 Å away). At a charge of −1, it has 8 O at 2.21 to 2.49 Å, where Zr had 8 O at 2.07 to 2.41 Å.", "The defect's own relaxation in HSE06 gained 0.01 eV at +1, 0.01 eV at 0 and 0.01 eV at −1.", "HSE06 often makes so wide a gap too narrow, by a few tenths of an eV or, in the widest, by over 2 eV, so levels may lie further from one edge or both than is given, and one just inside the true gap may be missed."], "on DD-RSH-CAM": ["Our DFT code then relaxed the perfect cell and three of the defect's structures in DD-RSH-CAM, on the same lattice. The perfect cell's atoms moved by up to 0.03 Å, which gained 0.08 eV, and the defect's structures were given the same moves beforehand. The valence-band top and the gap of 6.64 eV are DD-RSH-CAM's by our DFT code for the crystal's own cell, whose atoms were relaxed likewise, but on a k-mesh and with its symmetry kept. That widened the gap by 0.03 eV. DD-RSH-CAM's share of exact exchange falls from 100% at short range to 20% at long range, which is the inverse of the crystal's electronic permittivity, and is half way between at 0.3 Å. Where a band edge is made of d levels whose shell isn't full, DD-RSH-CAM's gap can be far too wide: by 1 to 3 eV in the monoxides from MnO to NiO (Liu et al., 2020, J. Phys.: Condens. Matter 32, 015502). In our tests it is 0.7 eV too wide in TiO₂, whose shell is empty, and in LiCoO₂, whose cobalt has no moment, it is 6.5 eV where HSE06 gives 4.2.", "At each structure's end our DFT code searched for a lower electronic state, with the net spin free. The atoms were held in that search, so it can miss a state that is lower only once they have moved. For the states that count it found none more than 0.03 eV lower.", "With r²SCAN, VASP also relaxed the states that are stable or nearly so in a larger supercell, of 144 atoms whose images lie 12.7 Å apart, and corrected them likewise. That changed their energies by +0.03 eV at +1, 0.00 eV at 0 and 0.00 eV at −1. DD-RSH-CAM wasn't run in that cell, and its energies at those charges are given the same changes. Any other charge takes the change of the nearest one that was repeated.", "As the Fermi level rises through the gap, the defect's charge goes from +1 to −1. (+1/−1) lies 4.27 eV above the valence-band top and 2.37 eV below the conduction-band bottom. It takes more than one electron at once (negative U), and there the charge 0 lies 0.62 eV higher.", "Counting from the valence-band top, the study from r²SCAN's energies, in HSE06's gap of 5.7 eV, has (+1/−1) at 3.58 eV. That puts (+1/−1) 2.13 eV below HSE06's conduction-band bottom.", "At a charge of +1, it has 6 O at 1.92 to 2.12 Å, where Zr had 8 O at 2.06 to 2.42 Å (of which 2 O are now 2.92 Å away), and lies 0.3 Å off the site. At a charge of −1, it has 8 O at 2.21 to 2.50 Å, where Zr had 8 O at 2.06 to 2.42 Å.", "The defect's own relaxation in DD-RSH-CAM gained 0.04 eV at +1, 0.01 eV at 0 and 0.01 eV at −1."]}, "run_times": ["HSE06 single point, with a search for lower states, in our DFT code (60 atoms): 186 s on 8 vCPUs (AMD EPYC).", "HSE06 relaxation, with a search for lower states, in our DFT code, 4 runs (60 atoms): 112 to 486 s each on 8 vCPUs (AMD EPYC).", "HSE06 band edges of the host in our DFT code (6 atoms): 7 s on 16 vCPUs (AMD EPYC).", "HSE06 relaxation of the host's own cell in our DFT code (6 atoms): 18 s on 8 vCPUs (AMD EPYC).", "HSE06 band edges of the host in our DFT code (6 atoms): 16 s on 8 vCPUs (AMD EPYC).", "DD-RSH-CAM single point, with a search for lower states, in our DFT code (60 atoms): 276 s on 8 vCPUs (AMD EPYC).", "DD-RSH-CAM relaxation, with a search for lower states, in our DFT code, 4 runs (60 atoms): 160 to 1,626 s each on 8 vCPUs (AMD EPYC, Intel Xeon).", "DD-RSH-CAM band edges of the host in our DFT code (6 atoms): 8 s on 16 vCPUs (AMD EPYC).", "DD-RSH-CAM relaxation of the host's own cell in our DFT code (6 atoms): 31 s on 8 vCPUs (Intel Xeon).", "DD-RSH-CAM band edges of the host in our DFT code (6 atoms): 13 s on 8 vCPUs (AMD EPYC).", "HSE06 single point of a reference in our DFT code, 2 runs (2 atoms): 36 to 41 s each on 8 vCPUs (AMD EPYC).", "r²SCAN single point, with a search for lower states, in our DFT code, 3 runs (60 atoms): 26 to 42 s each on 8 vCPUs (AMD EPYC, Intel Xeon).", "r²SCAN single point of a reference in our DFT code, 2 runs (2 atoms): 5 to 8 s each on 8 vCPUs (AMD EPYC).", "G₀W₀ of the host in our DFT code (6 atoms): 6 s on 16 vCPUs (AMD EPYC).", "G₀W₀ of a doped supercell in our DFT code, 2 runs (60 atoms): 35 to 36 s each on 16 vCPUs (AMD EPYC)."]}